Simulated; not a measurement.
{"formula": "Mg5NbRh6", "space_group": "Cmmm", "property": "plasma frequency and Fermi velocity", "method": {"name": "r²SCAN", "program": "The DFT code and BoltzTraP2 26.3.1", "known_error": "In our tests on 28 metals, its plasma frequencies missed the measured ones by 13% in the median and were mostly too high, most of all in the magnets Fe and FeSn, at 1.7 and 2.6 times the measured."}, "notes": ["BoltzTraP2 interpolated the bands from 204 irreducible k-points. The sums over the Fermi surface are at 300 K, without spin–orbit coupling. The plasma frequency is Drude's, unscreened. All electrons are taken to have one mean free path λ, which isn't calculated. Correlations that make electrons heavier are left out."], "structure": {"cell": {"a": 4.389, "b": 13.101, "c": 6.227}, "sites": [["Mg", "2a", 0, 0, 0], ["Mg", "4i", 0, 0.3331, 0], ["Mg", "4j", 0, 0.3292, 0.5], ["Nb", "2d", 0, 0, 0.5], ["Rh", "4l", 0, 0.5, 0.2567], ["Rh", "8n", 0, 0.1623, 0.2529]], "relaxed_in": "r²SCAN", "starting_structure": "a calculated one from the Alexandria database"}, "values": {"plasma_frequency_eV": 4.75, "rms_fermi_velocity_1e5_m_per_s": 5.76, "resistivity_times_mean_free_path_1e-16_ohm_m2": 13.2, "lowest_plasma_frequency_eV": 4.51, "highest_plasma_frequency_eV": 5.12, "resistivity_times_mean_free_path_along_best_axis_1e-16_ohm_m2": 11.6, "resistivity_times_mean_free_path_along_worst_axis_1e-16_ohm_m2": 14.7}, "ground_state": {"method": "r²SCAN", "program": "dft", "energy_above_hull_meV_per_atom": 0, "magnetic_order": "none"}, "notes_on_the_results": {"notes": ["The plasma frequency is 5.12 eV along a, 4.59 along b and 4.51 along c, with a root mean square of 4.75. On their own k-mesh, these sums have 0.39 states per eV and atom at the Fermi level.", "The resistivity times λ is 11.6 × 10⁻¹⁶ Ω m² along a, 13.6 along b and 14.7 along c, with a harmonic mean of 13.2."]}, "run_times": {"this_property": ["r²SCAN single point with band energies, 3 runs (12 atoms, 270 k-points): from 9 s (bands at 88 k-points) to 15 s (bands at 204 k-points) on 16 vCPUs (AMD EPYC), summing to 38 s.", "BoltzTraP2, band interpolation and Boltzmann transport, 2 runs (12 atoms, 6 bands): 7 s (204 irreducible k-points) and 8 s (88 irreducible k-points) on 4 vCPUs (AMD EPYC).", "Together these used 11 vCPU-minutes."]}}